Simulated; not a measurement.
{"formula": "HfZr5Zn6", "space_group": "Cmmm", "property": "plasma frequency and Fermi velocity", "method": {"name": "r²SCAN", "program": "The DFT code and BoltzTraP2 26.3.1", "known_error": "In our tests on 28 metals, its plasma frequencies missed the measured ones by 13% in the median and were mostly too high, most of all in the magnets Fe and FeSn, at 1.7 and 2.6 times the measured."}, "notes": ["BoltzTraP2 interpolated the bands from 2800 irreducible k-points. The sums over the Fermi surface are at 300 K, without spin–orbit coupling. The plasma frequency is Drude's, unscreened. All electrons are taken to have one mean free path λ, which isn't calculated. Correlations that make electrons heavier are left out."], "values": {"plasma_frequency_eV": 1.95, "rms_fermi_velocity_1e5_m_per_s": 4.11, "resistivity_times_mean_free_path_1e-16_ohm_m2": 55.3, "lowest_plasma_frequency_eV": 1.93, "highest_plasma_frequency_eV": 1.97, "resistivity_times_mean_free_path_along_best_axis_1e-16_ohm_m2": 53.7, "resistivity_times_mean_free_path_along_worst_axis_1e-16_ohm_m2": 56.8}, "structure": {"cell": {"a": 4.688, "b": 14.06, "c": 6.636}, "sites": [["Hf", "2a", 0, 0, 0], ["Zr", "2d", 0, 0, 0.5], ["Zr", "4i", 0, 0.3339, 0], ["Zr", "4j", 0, 0.332, 0.5], ["Zn", "4l", 0, 0.5, 0.2485], ["Zn", "8n", 0, 0.1653, 0.247]], "relaxed_in": "r²SCAN", "starting_structure": "a calculated one from the Alexandria database"}, "ground_state": {"method": "r²SCAN", "program": "dft", "energy_above_hull_meV_per_atom": 6, "magnetic_order": "none"}, "notes_on_the_results": {"notes": ["The plasma frequency is 1.97 eV along a, 1.94 along c and 1.93 along b, with a root mean square of 1.95. On their own k-mesh, these sums have 0.16 states per eV and atom at the Fermi level.", "The resistivity times λ is 53.7 × 10⁻¹⁶ Ω m² along a, 55.3 along c and 56.8 along b, with a harmonic mean of 55.3."]}, "run_times": {"this_property": ["r²SCAN single point with band energies, 10 runs (12 atoms, 192 k-points): from 13 s (bands at 70 k-points) to 54 s (bands at 1,400 k-points) on 16 vCPUs (AMD EPYC), summing to 4.6 min.", "BoltzTraP2, band interpolation and Boltzmann transport, 5 runs (12 atoms): from 3 s (7 bands, 70 irreducible k-points) to 61 s (9 bands, 2,800 irreducible k-points) on 4 vCPUs (AMD EPYC), summing to 82 s.", "Together these used 79 vCPU-minutes."]}}